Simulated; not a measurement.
{"formula": "Mg4MnO5", "space_group": "C2/m", "property": "surface energy and band edges", "of": {"face": "(3 1 -2)", "termination": "Mg4MnO5, with Mg4MnO5 at 2.13 Å beneath it as cut"}, "method": {"name": "r²SCAN+U (U = 1.7 eV on Mn) on a slab, with HSE06 for the band edges that are marked so", "program": "dft", "known_error": "Magnets with a gap are untested, and on ten faces of other crystals ionisation energies were on average 0.8 eV too low in r²SCAN and 0.4 eV off in HSE06, and up to 1.7 and 1.1 too low. No slab in those tests had a U."}, "notes": ["The slab was started in the crystal's magnetic order, and no other was tried at the face.", "The band edges are the crystal's own, and leave out the face's states in the gap.", "The moments are sizes, for each element's outermost atoms, however deep those lie. Each is within a sphere whose radius is about 0.4 of its atom's shortest bond, so a change in that bond at the face changes the value by that alone.", "The cut breaks 17.6 Mg–O (2.08 to 2.13 Å) and 4.4 Mn–O (2.19 Å) bonds per nm², for the two new faces together.", "With a U, the d or f electrons at a face may have several states, and no other was sought.", "The slab is bare and stoichiometric. A learned potential (PET-OMat) chose its cut and starting positions, from which r²SCAN+U relaxed it, with its middle held. A reconstruction may have been missed.", "The remaining notes are on the crystal's structure and ground state.", "In our tests on oxides of divalent Mn or Ni, the gap in r²SCAN with a U was mostly too narrow, by up to 1.8 eV.", "r²SCAN+U can choose the wrong magnetic order, or give one to a crystal that really has none."], "caution": "Some of these results are doubtful; see the notes after them.", "values": {"surface_energy_J_per_m2": 1.0, "ionisation_energy_eV": 3.73, "electron_affinity_eV": 0.43, "ionisation_energy_hse06_eV": 4.3, "electron_affinity_hse06_eV": 0.18, "gap_at_face_eV": 2.37, "empty_surface_states_below_conduction_bottom_eV": 0.93, "tensile_surface_stress_averaged_over_directions_N_per_m": 3.6, "outer_atoms_move_out_from_slab_middle_A": {"O": 0.01, "Mg": -0.04, "Mn": 0.06}, "moment_within_spheres_of_topmost_atoms_μB": {"Mn": 4.2}, "their_moment_within_spheres_in_the_crystal_μB": {"Mn": 4.21}}, "structure": {"cell": {"a": 10.002, "b": 3.003, "c": 7.392, "beta": 119.58}, "sites": [["Mg", "4i", 0.2003, 0, 0.7976], ["Mg", "4i", 0.401, 0, 0.5989], ["Mn", "2a", 0, 0, 0], ["O", "2c", 0, 0, 0.5], ["O", "4i", 0.2032, 0, 0.3067], ["O", "4i", 0.395, 0, 0.1066]], "relaxed_in": "r²SCAN+U (U = 1.7 eV on Mn)", "starting_structure": "a calculated one from the Alexandria database", "slab": {"atoms": 160, "thickness_A": 17.0, "surface_cell": {"a": 6.73, "b": 13.48, "gamma": 90.0}}}, "ground_state": {"method": "r²SCAN+U", "program": "dft", "energy_above_hull_meV_per_atom": 16, "magnetic_order": "antiferromagnetic"}, "notes_on_the_results": {"notes": ["The lowest of the face's empty states lies only 1.36 eV under the vacuum level, and so may reach well outside the face."]}, "run_times": {"this_property": ["The learned potential PET-OMat, first guess at the structure, which DFT may not use (20 atoms): 9 s on 4 vCPUs (AMD EPYC).", "The learned potential PET-OMat, screening and relaxations of candidate slabs, 5 runs: from 12 s (at most 96 atoms) to 2.8 min (at most 96 atoms, 9 faces) on 16 vCPUs, summing to 7.6 min.", "r²SCAN+U relaxation in a fixed cell, 8 runs (6 k-points, spin-polarised, cell with vacuum): from 73 s (100 atoms, 4 steps) to 4.5 min (160 atoms, 4 steps) on 16 vCPUs (Intel Xeon), summing to 19 min.", "r²SCAN+U single point, 15 runs (spin-polarised): from 6 s (20 atoms, 72 k-points) to 2.1 min (120 atoms, 8 k-points, cell with vacuum) on 16 vCPUs, summing to 12 min.", "r²SCAN+U single point with band energies, 4 runs (bands at 17 k-points, spin-polarised, cell with vacuum): from 2.0 min (120 atoms, 8 k-points) to 9.3 min (160 atoms, 6 k-points) on 16 vCPUs, summing to 24 min.", "r²SCAN+U single point with band energies, 2 runs (20 atoms, 36 k-points, bands at 1 k-point, spin-polarised): 8 to 9 s each on 4 vCPUs (AMD EPYC).", "HSE06 single point with band energies (20 atoms, 36 k-points, bands at 2 k-points, spin-polarised): 19 s on 16 vCPUs (AMD EPYC).", "HSE06 single point, 4 runs (spin-polarised, cell with vacuum): from 3.4 min (100 atoms, 2 k-points) to 4.8 min (80 atoms, 4 k-points) on 16 vCPUs (Intel Xeon), summing to 16 min.", "Together these used 21 vCPU-hours.", "These runs were for 4 cuts of its faces together."]}}